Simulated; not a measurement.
{"film": "amorphous InGaZnO₄", "defect": "one Cl in place of an O", "series": "Cl atoms in place of O in amorphous InGaZnO₄, from site to site", "method": "Plane-wave PAW DFT in our DFT code, at the one k-point (¼, ¼, ¼) and at the film's own fixed lattice. r²SCAN found the structures, with the middle of a smooth cutoff at 330 eV in the searches and then at 540 eV. HSE06, DD-PBE0 and HISS are single points at those structures, at 510 eV. DD-PBE0 has 1/ε∞ = 0.276 of exact exchange, by the film's calculated ε∞, and HISS is a double range-separated hybrid. An even number of electrons was relaxed without spin, and then tested for a lower magnetic state in r²SCAN, but not in the hybrids. \"HSE06, relaxed\" is no single point, but has each structure converged again in HSE06. At each charge DFT relaxed starting structures about the site. Where a first round of those gave a form of the wanted sort, with an even number of electrons, a learned potential proposed more. The lowest form of that sort was taken, which needn't be the lowest in the cell. Where hops were searched, it then settled, step by step, into any lower minimum that it reaches with its charge kept, either over less than 0.2 eV or, if that minimum is no hop away, by a way no higher than its lowest hop. The film wasn't annealed about it. At +1 it's the ion Cl⁻ at the chosen O's site, or within 2.5 Å of it. At −1, r²SCAN searched for a form that traps two further electrons on metals, of which one lies within 4.2 Å of that site or of the ion. Where there is none, or the level (+1/−1) lies over the conduction edge, it's a shallow donor as far as this search shows, and any such trap is at most metastable. Its starts had the ion at or beside its site, so that form and level are for an ion that has had no time to diffuse away. Parting into a neutral vacancy and a distant ion is often lower, and is estimated apart, where both were calculated. That adds the vacancy's formation energy to that of the added ion that is its cell's lowest in r²SCAN, with no interaction or barrier. Charge 0 wasn't searched, since all three traps of one electron that we tested gave it to the band in a larger cell. A formation energy has the Fermi level at the same method's conduction edge, counts Cl from ½Cl₂ and O from ½O₂ at rest, and has Kumagai and Oba's correction for a charge's images. A level (q/q′) is the Fermi level at which those charges' lowest forms tie. Unless they say otherwise, levels are counted from the same method's conduction edge in the perfect cell, with its atoms at rest, so a positive one is in the band. The valence edge is that cell's highest filled level, and a level under it means that the holes would rather be in the band. Two charges' forms may lie at different places, and what is calculated from both then includes the energy of that move. The edges are from a 2×2×2 mesh through Γ. Electrons that spread over more than a quarter of the atoms are the band's, and give no value. Atoms' charges and spins, lengths and harmonic wavenumbers are r²SCAN's, the last with all but the defect's own atoms held. A free energy adds the ideal gases, those atoms' modes and an O₂'s spin states, less the chosen O's three modes for each O of the film that those atoms include or replace, and no other change in the film's vibrations or edges. To see whether the glass itself had relaxed, each of r²SCAN's forms was undone and relaxed, which can miss a gain. A form one hop away wasn't, and may include one. It's the end of a hop that was recorded, and others may end lower. In, Ga and Zn count as bonded to O, F or N within 2.65, 2.35 and 2.5 Å, and to Cl within 0.35 more. Two anions are bonded within 2.1 Å, or 2.3 with Cl. A metal's count of O leaves out an added O₂. Its bond to O is broken or made if it passes that length by 0.15 Å on both sides. Coordinates are in Å from the middle of the defect's anions, or from the O that has most of a lone hole, as are a form's distances to the chosen site and to other forms. The film's change leaves out any atom that is added or taken out, with its bonds.", "film's_making": "The film is modelled by 8 cubic, periodic and stoichiometric cells of 168 atoms, with no surface and no hydrogen of their own. A learned potential cooled each from a melt, at 10 K/ps from 1,900 to 700 K, at no pressure. r²SCAN relaxed the cells to zero pressure, though a cube keeps a shear stress of about 1 GPa, and aged them: it put a vacancy (neutral, and +2) or a proton at each O, or a hydride beside each metal atom, relaxed, undid that and relaxed again, and kept any form that was over 0.04 eV lower with no O–O or metal–metal bond. A wider search can still find lower ones. A sputtered or ALD film isn't made so, and its structure may differ.", "known_errors": "At 30 sites of ten such defects in three compositions, r²SCAN's search was repeated with up to twice the starts and other random shakes. Of their 55 forms, 51 kept their energy within 0.05 eV. The other four differed by 0.3 to 0.5 eV (20 to 35% of r²SCAN's mean gap), two each way, so a search can miss a lower form. The two that fell were among the five traps beside F or Cl, so the level (+1/−1) may well be too high, there by 0.15 eV. In cells four times as large, relaxed again in r²SCAN at the lower cutoff and with no new search, 55 formation energies moved by 0.13 eV, and 39 levels by 0.12 (root mean squares; both about 9% of that gap). Those of charged added O, of two holes and of two trapped electrons moved by up to 0.5. At the same structures, 16 r²SCAN levels differed in VASP by 0.04 eV, and 47 formation energies by 0.08 (root mean squares; 3 and 6% of that gap). At 15 sites this defect's formation energy at +1 was higher there, by 0.13 eV (9%) on average, for a reason that we haven't traced. From each method's conduction edge, 27 two-electron levels of added O, and of N, F or Cl in an O's place, lay on average 0.60 eV higher in r²SCAN than in the RPA with G₀W₀'s edge, and 0.42 higher in HSE06 (20 and 14% of G₀W₀'s gap). DD-PBE0's and HISS's differed from the RPA's by 2 and 4% of it (root mean squares).", "lab_check": "No energy or level of this defect in an amorphous film was compared with a measurement, so those and their trends with composition are unchecked. In crystals, the enthalpies of making ZnCl₂, GaCl₃ and InCl₃ from their metals' oxides and Cl₂, with O₂ given off, were compared with measured ones, at 298 K and with r²SCAN's harmonic modes. HSE06's were 0.06 eV off for each Cl (a root mean square; 25% of these small enthalpies), within our bar of 0.2 eV, r²SCAN's 28%, DD-PBE0's 24% and HISS's 9%. HSE06's changes between metals were off by 12% of the measured changes, within our bar of 50%. None has dispersion, which would lower these open crystals, so errors may cancel there. HSE06's gap of amorphous InGaZnO₄ is 21% under measured ones, and DD-PBE0's and HISS's are 8 to 9% over.", "cell": {"atoms": "In24 Ga24 Zn24 O96", "side_Å": 12.85, "film's_density_g/cm³": 5.84}, "site": "cell 7, site 140 (In2Ga), an O that was chosen at random, apart from its cell's others", "that_O_in_the_perfect_film": {"its_metals_(and_how_many_O_each_has)": "Ga at 1.82 Å (4 O), In at 2.10 Å (4 O), In at 2.11 Å (6 O)", "Bader_charge_e": -1.29, "electron's_potential_energy_over_the_mean_at_O_eV": 0.31, "atoms_within_3.5_Å_of_it_xyz": "O 0.00 0.00 0.00; Ga 1.67 -0.50 0.54; In -0.77 1.47 -1.29; In -1.28 -1.18 1.19; O 1.02 -1.90 1.67; O -2.08 2.13 0.19; O -1.85 -2.29 -0.55; O 2.85 -0.96 -0.80; O 2.70 0.64 1.54; O 1.31 2.86 0.66; O 0.94 2.35 -2.02; O -1.34 0.38 -2.95; O -1.05 -0.43 3.12"}, "cell's_gap_eV": {"r²SCAN": 1.25, "HSE06": 2.35, "DD-PBE0": 3.3, "HISS": 3.25, "HSE06, relaxed": 2.42}, "calculated_static_permittivity_in_the_correction": 13.1, "charges": [{"charge": "+1", "starting_structures": "26", "it_is": "a chloride ion", "its_anions": [{"atom": "Cl", "its_metals_(and_how_many_O_each_has)": "Ga at 2.24 Å (3 O), In at 2.52 Å (5 O), In at 2.89 Å (5 O)", "Bader_charge_e": -0.6}], "from_the_chosen_site_Å": 0.27, "film's_change": {"furthest_move": "In by 1.02 Å", "move_over_0.5_Å": "1 In, 1 O and 1 Zn", "bonds_broken": "2 Zn–O", "bonds_made": "3 In–O and 1 Zn–O"}, "atoms_within_3.5_Å_xyz": "Cl 0.00 0.00 0.00; Ga 1.88 -0.86 0.86; In -1.38 -1.51 1.47; In -1.21 2.02 -1.67; O -2.15 2.04 0.22; O 1.00 -2.17 1.84; O 0.86 2.18 -1.95; O 1.37 2.63 0.85; O -1.87 -2.50 -0.32; O 2.93 -1.23 -0.57; O -1.41 0.34 -2.91; O 2.76 0.42 1.78", "its_own_atoms'_wavenumbers_cm⁻¹": [312, 246, 96], "formation_energy_eV": {"r²SCAN": 0.85, "HSE06": 1.17, "DD-PBE0": 1.55, "HISS": 1.59, "HSE06, relaxed": 1.23}, "of_which_the_images'_correction_in_r²SCAN_eV": 0.1, "to_add_for_a_free_energy_eV": {"against": "1 bar of Cl₂ and 0.2 bar of O₂", "100 °C": -0.05}}, {"charge": "−1", "starting_structures": "44, of which 30 shared their charge with a band, or had no bond to hold it", "it_is": "a chloride ion, with two electrons trapped near it", "its_anions": [{"atom": "Cl", "its_metals_(and_how_many_O_each_has)": "In at 2.50 Å (5 O), In at 2.74 Å (5 O)", "Bader_charge_e": -0.65}], "trapped_electrons": {"of_the_highest_filled_level": "In with 3 O has 23% (and gains 0.76 e), Ga with 3 O has 10% (and gains 0.38 e)", "closest_of_those_metals": "In–Ga at 2.91 Å, against 3.49 in the perfect film"}, "from_the_chosen_site_Å": 0.35, "film's_change": {"furthest_move": "O by 2.60 Å", "move_over_0.5_Å": "2 O, 1 Ga, 3 In and 1 Zn", "bonds_broken": "4 In–O and 1 Zn–O", "bonds_made": "2 In–O, 1 Ga–O and 1 Zn–O"}, "atoms_within_3.5_Å_xyz": "Cl 0.00 0.00 0.00; In -1.35 -1.47 1.50; In -1.29 1.93 -1.45; Ga 2.16 -1.19 1.20; O 0.77 -2.25 1.82; O -2.22 2.04 0.45; O 0.70 2.44 -1.80; O 1.20 2.69 1.01; O 2.50 0.46 1.89; O -1.92 -2.51 -0.30; O -1.51 0.40 -2.84; In 2.25 -2.03 -1.58; O 0.36 -2.25 -2.57", "its_own_atoms'_wavenumbers_cm⁻¹": [257, 175, 124], "trapped_electrons'_Kohn–Sham_level_from_the_conduction_edge_eV": {"r²SCAN": -0.8, "HSE06": -1.43, "DD-PBE0": -2.28, "HISS": -1.97, "HSE06, relaxed": -1.53}, "formation_energy_eV": {"r²SCAN": 2.81, "HSE06": 2.72, "DD-PBE0": 2.33, "HISS": 2.64, "HSE06, relaxed": 2.63}, "of_which_the_images'_correction_in_r²SCAN_eV": 0.06, "to_add_for_a_free_energy_eV": {"against": "1 bar of Cl₂ and 0.2 bar of O₂"}}], "between_the_charges'_forms_in_r²SCAN_Å": {"+1 and −1": 0.2}, "levels_from_the_conduction_edge_eV": {"(+1/−1)": {"r²SCAN": 0.98, "HSE06": 0.77, "DD-PBE0": 0.39, "HISS": 0.53, "HSE06, relaxed": 0.7}}, "stablest_of_these_charges_at_the_conduction_edge,_before_any_hop": {"r²SCAN": "+1", "HSE06": "+1", "DD-PBE0": "+1", "HISS": "+1", "HSE06, relaxed": "+1"}, "those_methods_agree_on_it": true, "formation_energy_of_this_site's_bare_vacancy,_before_any_settling_elsewhere,_by_charge_eV": {"+2": {"r²SCAN": 3.46, "HSE06": 3.79, "DD-PBE0": 4.64, "HISS": 4.94, "HSE06, relaxed": 3.88}, "0": {"r²SCAN": 3.72, "HSE06": 3.52, "DD-PBE0": 3.58, "HISS": 3.92, "HSE06, relaxed": 3.53}}, "energy_of_filling_it_from_½Cl₂,_with_electrons_at_the_conduction_edge_eV": {"from charge 0 to +1": {"r²SCAN": -2.86, "HSE06": -2.35, "DD-PBE0": -2.03, "HISS": -2.33, "HSE06, relaxed": -2.3}, "from charge +2 to +1": {"r²SCAN": -2.61, "HSE06": -2.61, "DD-PBE0": -3.1, "HISS": -3.35, "HSE06, relaxed": -2.66}}, "if_it_parts_into_that_vacancy_and_a_distant_ion": {"added_ions_compared_in_this_cell": 2, "formation_energy_of_the_lowest_at_−1_eV": {"r²SCAN": -0.96, "HSE06": -0.83, "DD-PBE0": -1.28, "HISS": -1.36, "HSE06, relaxed": -0.85}, "its_sum_with_the_neutral_vacancy's_eV": {"r²SCAN": 2.75, "HSE06": 2.7, "DD-PBE0": 2.3, "HISS": 2.56, "HSE06, relaxed": 2.68}, "that_sum_over_the_searched_form_at_−1_eV": {"r²SCAN": -0.06, "HSE06": -0.02, "DD-PBE0": -0.03, "HISS": -0.08, "HSE06, relaxed": 0.05}, "level_(+1/−1)_with_that_sum,_from_the_conduction_edge_eV": {"r²SCAN": 0.95, "HSE06": 0.76, "DD-PBE0": 0.37, "HISS": 0.49, "HSE06, relaxed": 0.73}}, "notes": ["At charge +1, this is the form into which it settled while its hops were searched, 0.04 eV under the first search's lowest in r²SCAN. ", "In r²SCAN, HSE06, DD-PBE0, HISS and relaxed HSE06 it's a shallow donor here, unless the ion can leave its site behind, and this form at −1 is at most metastable."], "note_on_the_runs": "A run of rough relaxations has up to four, with the time of all and the steps of the longest.", "run_times": ["rough r²SCAN relaxations of a search, in our DFT code, 30 runs (168 atoms): 140 to 2,261 s each on 4 vCPUs (AMD EPYC, Intel Xeon).", "relaxations with a learned potential, and not DFT (168 atoms): 6 s on one shared H100.", "r²SCAN relaxation and single point, in our DFT code, 4 runs (168 atoms): 377 to 694 s each on 8 vCPUs (Intel Xeon).", "single points in HSE06, DD-PBE0, HISS, with the search for lower states, in our DFT code, 3 runs (168 atoms): 40 to 47 s each on one H100.", "HSE06 relaxation and single point, in our DFT code, 3 runs (168 atoms): 24 to 28 s each on one H100.", "r²SCAN force constants by finite differences, in our DFT code, 4 runs (168 atoms): 175 to 559 s each on 8 vCPUs (AMD EPYC, Intel Xeon).", "the molecule Cl₂ in each method, with its modes, in our DFT code (2 atoms): 143 s on 8 vCPUs (AMD EPYC).", "the molecule O₂ in each method, in our DFT code (2 atoms): 231 s on 8 vCPUs (AMD EPYC).", "rough r²SCAN relaxations of a search, in our DFT code (168 atoms): 43 s on 8 vCPUs (AMD EPYC).", "r²SCAN relaxation and single point, in our DFT code (168 atoms): 13 s on one H200.", "single points in HSE06, DD-PBE0, HISS, with the search for lower states, in our DFT code (168 atoms): 38 s on one H200.", "HSE06 relaxation and single point, in our DFT code (168 atoms): 26 s on one H200.", "single points in r²SCAN, HSE06, DD-PBE0, HISS, with the search for lower states, in our DFT code (168 atoms): 134 s on one H200.", "single points in HSE06, with the search for lower states, in our DFT code (168 atoms): 43 s on one H200."]}